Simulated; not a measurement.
{"material": "amorphous CaZrO₃ on GaN", "family": "amorphous insulators on GaN and silicon carbide", "design": {"channel": "GaN", "host": "Ca", "guest": "Zr", "share": 0.5, "nitrogen": 0}, "what": "one cell of amorphous CaZrO₃", "formula": "Ca21Zr21O63", "method": "Quenched from the melt with the learned potential PET-MAD, which also gave the vibrations, and relaxed with its cell in r²SCAN (our DFT code). The gap with vibrations is from one snapshot, so its difference from the gap at rest is noisy. A gap is at Γ. It passes over one filled level for every 20 anions, and up to as many empty ones that are spread over fewer than ten atoms. The optical permittivity is from r²SCAN in VASP.", "check_against_measurements": {"summary": "Barriers for holes were compared with 18 photoemission values from three groups, mostly of simple oxides on GaN. A change of insulator within one group's values was 0.63 eV off, against 1.03 eV for predicting no change, but among the metal oxides alone it was hardly better than predicting no change. Barriers for electrons failed the same check (1.6 eV off, no better than no change), and oxynitrides, the interface's own dipole and the other properties are unchecked.", "properties": {"barrier for holes": {"bar": "missed, with an error in a change of 0.63 eV, where 0.5 was allowed and predicting no change gives 1.03", "least_change_taken_as_resolved": "0.65 eV"}}, "failed": {"barrier for electrons": "an error in a change of 1.63 eV, against a bar of 0.50 and 1.60 for predicting no change"}}, "known_limit": "Against 12 measured cases on GaN and SiC, ten of this method's conduction edges were within about 0.8 eV, as often high as low. MgO's was about 3 eV too low, and that of an oxide of Al and Ti 1.5 eV too high. So a change in the barrier for electrons between insulators was no better than predicting none.", "caveats": ["By our own rule, a cell is partly crystallised if its cations' strongest Bragg peak is over half a perfect crystal's. Glassy ones have 0.15 to 0.4 of it, and some lie between.", "The hybrid's gaps of these glasses can miss those of real films by about 2 eV either way. Silica's is 9.9 eV against a measured 8.9 (Afanas'ev and Stesmans, 2000), and MgO's barriers on GaN are 2.3 eV for holes and 0.1 for electrons, against a measured 1.2 and 2.8 (Supardan and colleagues, 2019)."], "quench_ps": 13.8, "partly_crystallised": false, "density_g_cm3": 4.088, "optical_permittivity_zz": 3.633, "gap_ev": {"r2scan": 4.324, "hse06": 5.333, "dielectric_dependent_pbe0": 6.303, "dielectric_dependent_pbe0_with_vibrations": 5.933}, "cations": {"Ca": {"anions_around": 5.762, "median_bond_angstrom": 2.356}, "Zr": {"anions_around": 5.952, "median_bond_angstrom": 2.117}}, "largest_force_left_ev_angstrom": 0.025, "structure_from_learned_potential": {"lattice_angstrom": [[11.657, 0.0, 0.0], [0.0, 11.657, 0.0], [0.0, 0.0, 11.657]], "sites_fractional": [["O", 0.4496, 0.4349, 0.0077], ["O", 0.0024, 0.668, 0.6635], ["O", 0.4404, 0.2162, 0.7259], ["O", 0.735, 0.6541, 0.6478], ["O", 0.6373, 0.4363, 0.6069], ["O", 0.3227, 0.0102, 0.5094], ["Zr", 0.0144, 0.2104, 0.1484], ["Zr", 0.5744, 0.7463, 0.4287], ["Zr", 0.7246, 0.9807, 0.2685], ["O", 0.6268, 0.919, 0.4423], ["Ca", 0.668, 0.5468, 0.2458], ["O", 0.547, 0.9543, 0.2293], ["O", 0.3692, 0.8771, 0.6918], ["Zr", 0.1291, 0.0849, 0.5819], ["Zr", 0.0904, 0.6309, 0.4867], ["O", 0.9249, 0.5913, 0.1982], ["Ca", 0.3423, 0.7477, 0.2566], ["Zr", 0.4512, 0.2856, 0.9087], ["O", 0.1691, 0.4611, 0.7273], ["O", 0.0536, 0.058, 0.054], ["Ca", 0.3401, 0.5151, 0.5027], ["Ca", 0.689, 0.8717, 0.7905], ["Ca", 0.0165, 0.434, 0.3005], ["O", 0.2805, 0.9772, 0.9688], ["O", 0.0369, 0.0105, 0.7354], ["O", 0.1065, 0.0879, 0.4093], ["Ca", 0.7204, 0.2699, 0.2537], ["O", 0.7173, 0.1191, 0.3897], ["O", 0.287, 0.6728, 0.843], ["O", 0.3839, 0.1217, 0.2822], ["Ca", 0.3959, 0.8397, 0.8842], ["O", 0.5286, 0.6816, 0.2808], ["O", 0.1668, 0.4957, 0.415], ["O", 0.577, 0.9906, 0.685], ["Zr", 0.8922, 0.0981, 0.7425], ["O", 0.2211, 0.6646, 0.609], ["Ca", 0.8952, 0.8801, 0.9919], ["O", 0.0058, 0.5673, 0.8795], ["O", 0.9797, 0.7503, 0.4243], ["Ca", 0.1561, 0.1002, 0.8719], ["O", 0.142, 0.2838, 0.2188], ["O", 0.2114, 0.7342, 0.3999], ["O", 0.9493, 0.5116, 0.469], ["Zr", 0.6744, 0.0588, 0.5552], ["Ca", 0.5865, 0.7825, 0.0956], ["Ca", 0.8575, 0.4778, 0.0447], ["Ca", 0.1099, 0.3892, 0.9177], ["O", 0.7644, 0.4981, 0.8673], ["O", 0.7674, 0.8325, 0.1725], ["O", 0.7591, 0.095, 0.1499], ["Zr", 0.4577, 0.0137, 0.3804], ["O", 0.1967, 0.2584, 0.5546], ["Ca", 0.54, 0.5784, 0.6982], ["Zr", 0.8889, 0.7527, 0.2741], ["O", 0.5725, 0.9062, 0.9471], ["O", 0.7277, 0.4258, 0.3823], ["O", 0.0852, 0.8084, 0.9563], ["O", 0.8327, 0.7585, 0.8549], ["O", 0.8124, 0.983, 0.6287], ["O", 0.7392, 0.6695, 0.3945], ["O", 0.5164, 0.619, 0.886], ["O", 0.0941, 0.2558, 0.7699], ["Zr", 0.3542, 0.5875, 0.978], ["Ca", 0.1045, 0.9018, 0.3496], ["O", 0.6905, 0.3985, 0.1054], ["O", 0.8461, 0.2456, 0.822], ["O", 0.8585, 0.4515, 0.6637], ["O", 0.5003, 0.1643, 0.0044], ["Zr", 0.7415, 0.3511, 0.7453], ["O", 0.252, 0.9113, 0.2079], ["Ca", 0.0609, 0.651, 0.0585], ["Zr", 0.5162, 0.3114, 0.5786], ["O", 0.3851, 0.7268, 0.067], ["Zr", 0.2622, 0.2961, 0.7116], ["O", 0.4151, 0.8425, 0.4112], ["O", 0.6917, 0.2152, 0.6364], ["O", 0.2567, 0.1048, 0.7111], ["Zr", 0.4137, 0.0457, 0.6573], ["Zr", 0.1544, 0.9163, 0.0685], ["O", 0.684, 0.6206, 0.0686], ["O", 0.0219, 0.8147, 0.1781], ["Ca", 0.407, 0.0338, 0.1113], ["O", 0.9795, 0.334, 0.0444], ["Zr", 0.1427, 0.6215, 0.7688], ["O", 0.5066, 0.1271, 0.5165], ["O", 0.88, 0.9366, 0.3419], ["O", 0.2027, 0.5298, 0.0264], ["O", 0.4304, 0.3515, 0.4434], ["O", 0.1342, 0.8998, 0.5538], ["Ca", 0.6699, 0.0777, 0.9794], ["Ca", 0.0217, 0.356, 0.6143], ["Zr", 0.6169, 0.4992, 0.9728], ["Ca", 0.2599, 0.2417, 0.3664], ["O", 0.966, 0.1677, 0.5857], ["Ca", 0.9162, 0.1218, 0.4088], ["Zr", 0.7792, 0.5249, 0.5077], ["O", 0.5957, 0.3601, 0.8434], ["O", 0.4755, 0.6622, 0.5377], ["O", 0.9135, 0.2614, 0.2769], ["Zr", 0.8584, 0.6171, 0.7718], ["Ca", 0.953, 0.8492, 0.6049], ["O", 0.3986, 0.4199, 0.6643], ["Zr", 0.2923, 0.8214, 0.5433], ["O", 0.2804, 0.2828, 0.892], ["O", 0.8129, 0.0066, 0.8695]]}, "structure_after_r2scan": {"lattice_angstrom": [[11.802, -0.204, 0.34], [-0.204, 11.55, -0.341], [0.34, -0.341, 11.242]], "sites_fractional": [["O", 0.4439, 0.4296, 0.0315], ["O", 0.0177, 0.6665, 0.6699], ["O", 0.4419, 0.2338, 0.7297], ["O", 0.7858, 0.6804, 0.636], ["O", 0.6375, 0.4699, 0.6245], ["O", 0.319, 0.0218, 0.5098], ["Zr", 0.0017, 0.1898, 0.1163], ["Zr", 0.5647, 0.7493, 0.4282], ["Zr", 0.7323, 0.9821, 0.2652], ["O", 0.6284, 0.9262, 0.4384], ["Ca", 0.601, 0.491, 0.2676], ["O", 0.5587, 0.9483, 0.2224], ["O", 0.3518, 0.9007, 0.6967], ["Zr", 0.136, 0.0832, 0.5856], ["Zr", 0.0849, 0.636, 0.4867], ["O", 0.9221, 0.5899, 0.201], ["Ca", 0.3376, 0.7487, 0.2536], ["Zr", 0.4414, 0.2803, 0.9119], ["O", 0.1546, 0.4422, 0.7281], ["O", 0.0493, 0.0156, 0.0457], ["Ca", 0.3519, 0.5294, 0.459], ["Ca", 0.6839, 0.9021, 0.8023], ["Ca", 0.0326, 0.4337, 0.2675], ["O", 0.2858, 0.97, 0.9634], ["O", 0.0442, 0.0125, 0.7393], ["O", 0.103, 0.0767, 0.4098], ["Ca", 0.7679, 0.2735, 0.2641], ["O", 0.73, 0.1263, 0.3863], ["O", 0.3184, 0.6033, 0.8225], ["O", 0.3881, 0.1086, 0.2671], ["Ca", 0.3821, 0.818, 0.8709], ["O", 0.4838, 0.6426, 0.3128], ["O", 0.1605, 0.4879, 0.425], ["O", 0.5702, 0.0108, 0.6888], ["Zr", 0.9156, 0.1233, 0.7815], ["O", 0.2278, 0.6713, 0.6123], ["Ca", 0.8797, 0.9142, 0.0134], ["O", 0.0005, 0.563, 0.8835], ["O", 0.9693, 0.7453, 0.4241], ["Ca", 0.1707, 0.0948, 0.8875], ["O", 0.1548, 0.229, 0.1493], ["O", 0.2063, 0.7283, 0.3948], ["O", 0.9431, 0.5123, 0.4477], ["Zr", 0.6788, 0.0686, 0.559], ["Ca", 0.5887, 0.7668, 0.0771], ["Ca", 0.8411, 0.4811, 0.0531], ["Ca", 0.0978, 0.3811, 0.9327], ["O", 0.7571, 0.5141, 0.8717], ["O", 0.7642, 0.8269, 0.1648], ["O", 0.8025, 0.0946, 0.1431], ["Zr", 0.4607, 0.0192, 0.3734], ["O", 0.2074, 0.2613, 0.5416], ["Ca", 0.4962, 0.5751, 0.7144], ["Zr", 0.8704, 0.7434, 0.2754], ["O", 0.5467, 0.8853, 0.9413], ["O", 0.7, 0.4061, 0.4094], ["O", 0.1566, 0.7515, 0.9224], ["O", 0.842, 0.7815, 0.8566], ["O", 0.8178, 0.0127, 0.6282], ["O", 0.7228, 0.6648, 0.388], ["O", 0.5263, 0.6129, 0.9101], ["O", 0.0161, 0.1973, 0.9143], ["Zr", 0.3465, 0.5671, 0.9906], ["Ca", 0.0911, 0.8903, 0.3437], ["O", 0.6893, 0.3623, 0.1042], ["O", 0.8162, 0.2642, 0.8336], ["O", 0.863, 0.4605, 0.6574], ["O", 0.5037, 0.1577, 0.9886], ["Zr", 0.7357, 0.3654, 0.7371], ["O", 0.24, 0.9004, 0.2037], ["Ca", 0.055, 0.6411, 0.0599], ["Zr", 0.5556, 0.3387, 0.5187], ["O", 0.3757, 0.7222, 0.0623], ["Zr", 0.2832, 0.3201, 0.69], ["O", 0.4139, 0.8475, 0.4099], ["O", 0.6906, 0.2436, 0.6086], ["O", 0.2516, 0.1343, 0.7123], ["Zr", 0.4128, 0.0671, 0.6583], ["Zr", 0.1604, 0.89, 0.0576], ["O", 0.6701, 0.5954, 0.1102], ["O", 0.0129, 0.8073, 0.1595], ["Ca", 0.4341, 0.0093, 0.0836], ["O", 0.9656, 0.3578, 0.0895], ["Zr", 0.151, 0.6225, 0.7777], ["O", 0.5108, 0.1431, 0.5061], ["O", 0.874, 0.9315, 0.3413], ["O", 0.1945, 0.521, 0.0594], ["O", 0.4741, 0.387, 0.3859], ["O", 0.128, 0.8962, 0.5522], ["Ca", 0.7002, 0.1847, 0.9851], ["Ca", 0.0372, 0.3763, 0.5719], ["Zr", 0.61, 0.4926, 0.9837], ["Ca", 0.2323, 0.2024, 0.3262], ["O", 0.99, 0.1892, 0.6159], ["Ca", 0.9216, 0.1179, 0.4314], ["Zr", 0.7834, 0.5424, 0.5114], ["O", 0.5948, 0.3499, 0.8577], ["O", 0.4856, 0.688, 0.5646], ["O", 0.9525, 0.2492, 0.2943], ["Zr", 0.8677, 0.6261, 0.7805], ["Ca", 0.9385, 0.8509, 0.6261], ["O", 0.4082, 0.4214, 0.6143], ["Zr", 0.2842, 0.8319, 0.5464], ["O", 0.274, 0.3093, 0.8798], ["O", 0.8038, 0.0333, 0.8855]]}, "run_times": ["r²SCAN and HSE06 on the channel's crystal in our DFT code (4 atoms): 11 s on 16 vCPUs (Intel Xeon).", "melt, quench and vibrations of the glass with PET-MAD, 6 runs (105 atoms): 1,659 to 1,747 s each on 4 vCPUs (AMD EPYC).", "r²SCAN relaxation of the glass in our DFT code, 6 runs (105 atoms): 138 to 1,186 s each on 16 vCPUs (AMD EPYC, Intel Xeon).", "levels of the glass in our DFT code, once with HSE06 and twice with dielectric-dependent PBE0, 6 runs (105 atoms): 215 to 471 s each on 16 vCPUs (AMD EPYC, Intel Xeon).", "melt and quench of the insulator on the channel with PET-MAD, 10 runs (287 atoms): 703 to 1,582 s each on 16 vCPUs (AMD EPYC, Intel Xeon).", "r²SCAN relaxation of the stack in our DFT code, 10 runs (377 atoms): 319 to 1,016 s each on 16 vCPUs (AMD EPYC, Intel Xeon)."]}